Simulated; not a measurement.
{"formula": "Au8AlSn2", "space_group": "C2/m", "property": "orbital make-up of the electronic states", "method": {"name": "r²SCAN, with Löwdin's projections of the states", "program": "our DFT code", "known_error": "In our tests on 61 crystals, our DFT code and VASP agreed within 0.05 eV on a centre and 1 point on a share nine times in ten, but another choice of orbitals often changes a share by 10 to 60% of itself, and typically moves a centre by 0.1 eV, or by 0.3 for an early metal's d and 0.7 for a metal's p."}, "notes": ["Our DFT code projects the states on free atoms' orbitals, made orthogonal by Löwdin's method, and our own script averages over energy, so counts and shares are approximate.", "A shell's centre is the mean energy of the middle 80% of its filled states, over all its element's atoms, and its marks are the means around their 10% and 90% points. Its count includes its share of the bonds, so a formally empty shell has one too.", "Energies are from the Fermi level, and states are counted down to −12 eV, or −17 for Al 3p, Sn 5s and Sn 5p. A shell may have gaps between its marks, so its centre is a mean and needn't be a level. Weight in a distant band can pull a mark far out, and the centre too.", "Densities of states are of both spins, and are converged to about 5%, except beside narrow peaks and in dips. Those at the Fermi level are averaged over about 0.1 eV, so beside a steep edge they take in its tail.", "The rest of the states lies in shells that aren't named, such as most elements' outer s, or in no orbital, as between the atoms. Most metals' empty p shells aren't projected on, so their neighbours' counts and shares take in part of that weight.", "These states are calculated without spin–orbit coupling, which would split Au 5d and Sn 5p."], "values": {"filled_shells": {"Au 5d": {"electrons_per_atom": 9.7, "centre_eV": -4.7, "lower_mark_eV": -6.4, "upper_mark_eV": -2.9}, "Al 3p": {"electrons_per_atom": 2.5, "centre_eV": -4.63, "lower_mark_eV": -7.6, "upper_mark_eV": -0.7}, "Sn 5s": {"electrons_per_atom": 1.7, "centre_eV": -7.2, "lower_mark_eV": -9.8, "upper_mark_eV": -1.5}, "Sn 5p": {"electrons_per_atom": 2.7, "centre_eV": -3.6, "lower_mark_eV": -7.0, "upper_mark_eV": -0.6}}, "states_at_the_fermi_level_per_eV_per_atom": 0.35, "mean_states_per_eV_per_atom_in_ranges_from_the_fermi_level": {"−1.5 to 0 eV": 0.34, "−0.3 to 0 eV": 0.34, "0 to 0.3 eV": 0.33, "0 to 1.5 eV": 0.3}, "shares_at_the_fermi_level_percent": {"Sn 5p": 27, "Au 5d": 21, "Al 3p": 10, "Sn 5s": 5, "the rest": 36}, "states_at_the_fermi_level_per_eV_per_atom_of_its_element": {"Au 5d": 0.1, "Al 3p": 0.39, "Sn 5s": 0.11, "Sn 5p": 0.53}}, "structure": {"cell": {"a": 14.149, "b": 4.23, "c": 7.366, "beta": 100.13}, "sites": [["Au", "4i", 0.1249, 0, 0.7839], ["Au", "4i", 0.1515, 0, 0.2882], ["Au", "4i", 0.3156, 0, 0.9551], ["Au", "4i", 0.4899, 0, 0.7824], ["Al", "2a", 0, 0, 0], ["Sn", "4i", 0.3461, 0, 0.4503]], "relaxed_in": "r²SCAN", "starting_structure": "a calculated one from the Alexandria database"}, "ground_state": {"method": "r²SCAN", "program": "our DFT code", "energy_above_hull_meV_per_atom": 63, "magnetic_order": "none"}, "notes_on_the_results": {"notes": ["Within 1.5 eV of the Fermi level the density of states, per eV and atom and averaged over about 0.1 eV, is highest (0.38) at the lower end of that range. Within 1.5 eV of the Fermi level it is lowest (0.28) at +0.50 eV."]}, "run_times": {"this_property": ["Our DFT code, r²SCAN single point with density of states (11 atoms, 405 k-points, 2,304-point k-mesh for the density of states): 1.8 min on 16 vCPUs (Intel Xeon)."]}}